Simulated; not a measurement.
{"material": "VN on AlN(000-1)", "family": "contacts to nitride semiconductors", "design": {"semiconductor": "AlN", "face": "(000-1)", "contact": "VN"}, "name": "VN on AlN(000-1)", "semiconductor": "AlN", "semiconductor_face": "(000-1)", "contact": "VN", "contact_structure": "rock salt", "contact_space_group": "Fm-3m", "spin": "none, so any magnetic order is left out", "terminating_element": null, "segregated_element": null, "method": "Periodic cells of alternating semiconductor and contact, each with two interfaces and its own orientation of the contact, which takes the strain. The learned potential PET-MAD chose each cell's endings and arrangement. Our DFT code then relaxed all but the semiconductor's middle in r²SCAN (PAW, 480 eV). A barrier joins r²SCAN's Fermi level to the bulk's HSE06 band edges through the electrostatic potential in that middle, with spin–orbit coupling in the valence edge. It is the named face's, and the interface energy is the mean of that face's and the opposite one's. The interface energy is against the bulk semiconductor and a bulk supercell of the strained contact that is free to distort, at the chemical potentials given, which are in the middle of any range that is left free, and against the pure element for any added atoms. That supercell has the area in which the cell was searched, and is at least 8 Å thick. The interface energy with no reservoir has each cell at the potentials that favour it least, of those that the two crystals allow. A relaxation has settled once its forces are under 0.12 eV/Å and the next step promises under 0.03 eV, or once they are under 0.35 eV/Å and two steps have gained under 0.03 eV.", "check_against_measurements": {"summary": "This method failed its comparison with measurements on such contacts. Against published electron barriers of 13 contacts on GaN and AlN, it was 1.16 eV off (root mean square), though studies of n-type and p-type layers differ by more than that among themselves. Within one study, the difference between two contacts was 1.00 eV off, which is worse than the 0.42 eV of predicting none. AlGaN₂, BN, most compounds and interface energies are unchecked. That comparison came before the search was made to favour stoichiometric faces, and a rerun of most of its cases was still worse than predicting none. The calculated gaps of GaN and AlN are 3.15 and 5.61 eV, against a measured 3.43 (Liu et al., MRS Proceedings) and 6.02 (Physical Review B 82, 075208, 2010). So these values are this method's, and aren't known to be a real contact's.", "properties": {}}, "notes": ["with one cell, the barrier is that of the arrangement found, and another search could give a different one", "on this polar face the barrier is rough, as the potential's slope in the semiconductor's middle is followed in a straight line to the face", "every interface is clean and at 0 K; the search lets the outer 3 to 4 Å of each crystal mix, which for a reactive metal can take up most or all of the contact, as that may be only 11 Å thick", "the search is short and can miss the lowest arrangement, and the barriers have no image lowering or band bending", "the k-mesh is shifted to leave out the zone's centre, so states at a band's very edge aren't sampled; a negative barrier means that the Fermi level lies in the band, and its size is rough", "VASP supplied the band edges' small steps from the k-mesh to the true extrema, and the spin–orbit shift", "the search could add or remove outer atoms, so the element that meets the contact needn't be the one that usually ends this face"], "caution": "Some of these results are doubtful; see the notes after them.", "electron_barrier_eV": 3.11, "hole_barrier_eV": 2.5, "hse06_band_gap_eV": 5.61, "interface_energy_J_per_m2": 2.14, "interface_energy_with_no_reservoir_J_per_m2": 2.14, "values_are": "means over the cells", "cells_without_a_result": 0, "barrier_standard_error_eV": 0.27, "barrier_standard_error_is": "from the 0.27 eV by which such a contact's cells usually scatter", "chemical_potentials_against_the_elements_eV": {"Al": -2.11, "N": -1.15, "V": -1.15}, "cells": [{"contact_face": "(311)", "contact_strains_percent": [0.1, -4.2], "area_angstrom2": 66.8, "formula": "Al72N122V50", "electron_barrier_eV": 3.11, "hole_barrier_eV": 2.5, "interface_energy_J_per_m2": 2.14, "rough_electron_barrier_at_the_opposite_face_eV": 1.94, "k_mesh": [4, 4, 1], "largest_force_eV_per_angstrom": 0.177, "relaxation_settled": false, "thickest_mixed_layer_angstrom": 0.0, "contact_atoms": 100, "contact_atoms_over_3.6_angstrom_from_the_semiconductors": 65, "structure_from_the_learned_potential": {"lattice_angstrom": [[-3.106, 5.38, 0.0], [-7.765, -8.069, 0.0], [0.839, 3.853, 35.913]], "species": ["V", "V", "V", "V", "V", "N", "N", "N", "N", "N", "V", "V", "V", "V", "V", "N", "N", "N", "N", "N", "V", "V", "V", "V", "V", "N", "N", "N", "N", "N", "Al", "Al", "Al", "Al", "Al", "Al", "Al", "Al", "N", "N", "N", "N", "N", "N", "N", "N", "Al", "Al", "Al", "Al", "Al", "Al", "Al", "Al", "N", "N", "N", "N", "N", "N", "N", "N", "Al", "Al", "Al", "Al", "Al", "Al", "Al", "Al", "N", "N", "N", "N", "N", "N", "N", "N", "Al", "Al", "Al", "Al", "Al", "Al", "Al", "Al", "N", "N", "N", "N", "N", "N", "N", "N", "Al", "Al", "Al", "Al", "Al", "Al", "Al", "Al", "N", "N", "N", "N", "N", "N", "N", "N", "Al", "Al", "Al", "Al", "Al", "Al", "Al", "Al", "N", "N", "N", "N", "N", "N", "N", "N", "Al", "Al", "Al", "Al", "Al", "Al", "Al", "Al", "N", "N", "N", "N", "N", "N", "N", "N", "Al", "Al", "Al", "Al", "Al", "Al", "Al", "Al", "N", "N", "N", "N", "N", "N", "N", "N", "Al", "Al", "Al", "Al", "Al", "Al", "Al", "Al", "N", "N", "N", "N", "N", "N", "N", "N", "V", "V", "V", "V", "V", "N", "N", "N", "V", "V", "N", "N", "V", "V", "V", "N", "N", "N", "N", "N", "V", "V", "V", "V", "V", "N", "N", "N", "N", "N", "V", "V", "V", "V", "V", "N", "N", "N", "N", "N", "V", "V", "V", "V", "V", "N", "N", "N", "N", "N", "V", "V", "V", "V", "V", "N", "N", "N", "N", "N", "V", "V", "V", "V", "V", "N", "N", "N", "N", "N"], "cartesian_positions_angstrom": [[-8.002, -6.06, -15.058], [-5.213, 2.06, -15.088], [-7.102, -3.438, -15.075], [-6.202, -0.697, -15.101], [-1.263, -0.734, -15.046], [-2.078, 1.063, -14.541], [-7.987, -1.644, -14.562], [-8.911, -4.316, -14.555], [-3.049, -1.614, -14.547], [-7.059, 1.073, -14.552], [-3.925, 0.12, -13.734], [-2.97, 2.802, -13.744], [-4.837, -2.573, -13.762], [-9.752, -2.588, -13.679], [-5.764, -5.292, -13.814], [-6.357, -3.583, -13.138], [-4.544, 1.806, -13.109], [-3.584, 4.48, -13.1], [-5.465, -0.867, -13.125], [-7.29, -6.29, -13.094], [-8.062, -4.548, -12.894], [-1.277, 0.836, -12.878], [-7.152, -1.836, -12.896], [-2.234, -1.841, -12.864], [-6.27, 0.88, -12.88], [-1.868, 2.527, -12.123], [-2.861, -0.151, -12.108], [-8.655, -2.876, -12.071], [-3.834, -2.861, -12.048], [-7.773, -0.229, -11.877], [-7.869, -2.73, -10.327], [-6.023, -5.384, -10.344], [-1.584, 2.67, -10.307], [-6.389, -0.018, -10.261], [-3.111, -0.006, -10.291], [-4.574, -2.685, -10.306], [-4.692, 2.691, -9.796], [-10.853, -2.662, -9.834], [-6.224, -1.836, -9.809], [-7.709, -4.548, -9.813], [-4.719, 0.853, -9.732], [-3.089, 3.584, -9.615], [-1.58, 0.904, -9.631], [-9.294, -1.743, -9.608], [-3.124, -1.736, -9.558], [-4.664, -4.396, -9.538], [-7.728, -4.503, -7.819], [-6.216, -1.818, -7.81], [-4.691, 0.832, -7.739], [-1.584, 0.916, -7.707], [-3.066, 3.574, -7.664], [-9.27, -1.754, -7.698], [-4.666, -4.453, -7.686], [-3.151, -1.764, -7.672], [-10.865, -2.678, -7.228], [-7.748, -2.718, -7.212], [-6.23, -0.037, -7.184], [-4.664, 2.665, -7.253], [-9.279, -5.372, -7.175], [-3.119, 0.023, -7.144], [-6.213, -5.364, -7.146], [-4.682, -2.663, -7.137], [-7.752, -2.701, -5.275], [-6.22, -0.016, -5.26], [-4.666, 2.677, -5.268], [-6.214, -5.373, -5.246], [-4.673, -2.684, -5.24], [-3.109, 0.009, -5.237], [-9.294, -5.374, -5.254], [0.005, 0.007, -5.265], [-9.313, -1.8, -4.709], [-4.656, -4.483, -4.691], [-3.099, -1.793, -4.703], [-7.762, -4.481, -4.68], [-6.221, -1.795, -4.68], [-4.668, 0.896, -4.696], [-3.11, 3.582, -4.727], [-1.545, 0.899, -4.699], [-9.318, -1.793, -2.781], [-4.659, -4.483, -2.781], [-3.106, -1.793, -2.781], [-7.765, -4.483, -2.781], [-6.212, -1.793, -2.781], [-4.659, 0.897, -2.781], [-3.106, 3.586, -2.781], [-1.553, 0.897, -2.781], [-7.765, -2.69, -2.193], [-6.212, 0.0, -2.193], [-4.659, 2.69, -2.193], [-6.212, -5.38, -2.193], [-4.659, -2.69, -2.193], [-3.106, 0.0, -2.193], [-9.318, -5.38, -2.193], [0.0, 0.0, -2.193], [-7.765, -2.69, -0.294], [-6.212, 0.0, -0.294], [-4.659, 2.69, -0.294], [-6.212, -5.38, -0.294], [-4.659, -2.69, -0.294], [-3.106, 0.0, -0.294], [-9.318, -5.38, -0.294], [0.0, 0.0, -0.294], [-9.318, -1.793, 0.294], [-4.659, -4.483, 0.294], [-3.106, -1.793, 0.294], [-7.765, -4.483, 0.294], [-6.212, -1.793, 0.294], [-4.659, 0.897, 0.294], [-3.106, 3.586, 0.294], [-1.553, 0.897, 0.294], [-9.318, -1.793, 2.193], [-4.659, -4.483, 2.193], [-3.106, -1.793, 2.193], [-7.765, -4.483, 2.193], [-6.212, -1.793, 2.193], [-4.659, 0.897, 2.193], [-3.106, 3.586, 2.193], [-1.553, 0.897, 2.193], [-7.765, -2.69, 2.781], [-6.212, 0.0, 2.781], [-4.659, 2.69, 2.781], [-6.212, -5.38, 2.781], [-4.659, -2.69, 2.781], [-3.106, 0.0, 2.781], [-9.318, -5.38, 2.781], [0.0, 0.0, 2.781], [-7.765, -2.686, 4.675], [-6.213, 0.008, 4.677], [-4.658, 2.694, 4.68], [-6.205, -5.381, 4.674], [-4.656, -2.692, 4.679], [-3.111, -0.005, 4.675], [-9.321, -5.384, 4.675], [0.006, -0.002, 4.672], [-9.318, -1.791, 5.289], [-4.659, -4.481, 5.302], [-3.109, -1.796, 5.296], [-7.761, -4.485, 5.252], [-6.208, -1.787, 5.267], [-4.66, 0.9, 5.284], [-3.107, 3.589, 5.281], [-1.555, 0.883, 5.261], [-7.752, -4.497, 7.125], [-1.545, 0.867, 7.138], [-6.207, -1.779, 7.144], [-4.663, 0.914, 7.175], [-3.107, 3.595, 7.177], [-3.108, -1.8, 7.194], [-9.324, -1.784, 7.19], [-4.666, -4.48, 7.207], [-1.54, 2.658, 7.696], [-7.744, -2.705, 7.726], [-3.111, 0.006, 7.779], [-6.202, -0.002, 7.797], [-4.684, -2.672, 7.807], [-6.228, -5.367, 7.8], [-4.652, 2.701, 7.8], [-7.768, -8.061, 7.8], [-1.546, 2.62, 9.534], [-7.747, -2.76, 9.573], [-3.159, -0.004, 9.642], [-4.733, -2.676, 9.69], [-6.172, 0.004, 9.69], [-6.265, -5.38, 9.714], [-4.584, 2.71, 9.714], [-10.815, -2.712, 9.722], [-9.223, -1.799, 10.186], [-4.654, -4.481, 10.196], [-2.972, 3.577, 10.216], [-3.127, -1.814, 10.226], [-7.868, -4.515, 10.314], [-4.654, 0.95, 10.324], [-1.572, 0.836, 10.342], [-6.298, -1.772, 10.41], [-8.298, -1.838, 11.984], [-9.304, -4.608, 12.015], [-7.432, 0.765, 12.055], [-3.274, -2.01, 12.113], [-2.288, 0.704, 12.174], [-5.901, -5.623, 12.531], [-9.832, -2.944, 12.583], [-3.006, 2.326, 12.611], [-4.841, 1.311, 12.587], [-5.895, -1.259, 12.67], [-3.891, -0.334, 12.63], [-4.876, -2.921, 12.652], [-3.606, 4.016, 13.321], [-7.36, -6.678, 13.391], [-6.424, -3.98, 13.398], [-8.18, -4.931, 13.665], [-6.271, 0.398, 13.752], [-7.264, -2.26, 13.797], [-5.334, 3.021, 13.726], [-1.369, 0.398, 13.783], [-7.98, -0.519, 14.304], [-9.015, -3.316, 14.399], [-2.07, 2.18, 14.45], [-3.906, -3.186, 14.455], [-3.11, -0.645, 14.517], [-2.911, 3.857, 15.135], [-9.643, -1.521, 15.133], [-5.67, -4.21, 15.135], [-4.769, -1.562, 15.114], [-3.737, 1.172, 15.164], [-6.459, -2.476, 15.851], [-5.309, 0.204, 15.72], [-7.507, -5.204, 15.607], [-4.718, 2.884, 15.595], [-0.549, 0.298, 15.607], [-2.158, -0.752, 16.391], [-1.34, 1.917, 16.414], [-6.261, 1.881, 16.38], [-8.15, -3.482, 16.367], [-7.174, -0.726, 16.26], [-3.83, -1.681, 16.883], [-3.071, 0.885, 17.072], [-4.89, -4.529, 17.105], [-9.872, -4.444, 17.169], [-8.746, -1.71, 17.054], [-10.547, -2.679, 17.525], [-6.622, -5.431, 17.543], [-3.787, 2.669, 17.522], [-5.551, -2.702, 17.59], [-4.763, -0.095, 17.613], [-1.261, -0.991, 18.312], [-8.214, -6.471, 18.332], [-5.314, 1.684, 18.293], [-7.207, -3.674, 18.262], [-6.547, -1.059, 18.166], [-8.112, -2.018, 18.959], [-7.082, 0.711, 18.905], [-8.991, -4.68, 18.916], [-3.076, -1.971, 18.874], [-2.151, 0.717, 18.922], [-9.902, -2.963, 19.457], [-5.732, -5.573, 19.387], [-3.036, 2.457, 19.416], [-4.922, -3.015, 19.438], [-3.878, -0.184, 19.391], [-5.551, -1.252, 20.097], [-4.644, 1.453, 20.174], [-6.523, -3.947, 20.195], [-3.726, 4.148, 20.202], [-7.382, -6.591, 20.168]]}, "structure_relaxed_in_r2scan": {"lattice_angstrom": [[-3.106, 5.38, 0.0], [-7.765, -8.069, 0.0], [0.653, 3.856, 35.947]], "species": ["V", "V", "V", "V", "V", "N", "N", "N", "N", "N", "V", "V", "V", "V", "V", "N", "N", "N", "N", "N", "V", "V", "V", "V", "V", "N", "N", "N", "N", "N", "Al", "Al", "Al", "Al", "Al", "Al", "Al", "Al", "N", "N", "N", "N", "N", "N", "N", "N", "Al", "Al", "Al", "Al", "Al", "Al", "Al", "Al", "N", "N", "N", "N", "N", "N", "N", "N", "Al", "Al", "Al", "Al", "Al", "Al", "Al", "Al", "N", "N", "N", "N", "N", "N", "N", "N", "Al", "Al", "Al", "Al", "Al", "Al", "Al", "Al", "N", "N", "N", "N", "N", "N", "N", "N", "Al", "Al", "Al", "Al", "Al", "Al", "Al", "Al", "N", "N", "N", "N", "N", "N", "N", "N", "Al", "Al", "Al", "Al", "Al", "Al", "Al", "Al", "N", "N", "N", "N", "N", "N", "N", "N", "Al", "Al", "Al", "Al", "Al", "Al", "Al", "Al", "N", "N", "N", "N", "N", "N", "N", "N", "Al", "Al", "Al", "Al", "Al", "Al", "Al", "Al", "N", "N", "N", "N", "N", "N", "N", "N", "Al", "Al", "Al", "Al", "Al", "Al", "Al", "Al", "N", "N", "N", "N", "N", "N", "N", "N", "V", "V", "V", "V", "V", "N", "N", "N", "V", "V", "N", "N", "V", "V", "V", "N", "N", "N", "N", "N", "V", "V", "V", "V", "V", "N", "N", "N", "N", "N", "V", "V", "V", "V", "V", "N", "N", "N", "N", "N", "V", "V", "V", "V", "V", "N", "N", "N", "N", "N", "V", "V", "V", "V", "V", "N", "N", "N", "N", "N", "V", "V", "V", "V", "V", "N", "N", "N", "N", "N"], "cartesian_positions_angstrom": [[-7.928, -6.069, -15.088], [-5.178, 2.061, -15.083], [-7.018, -3.342, -15.172], [-6.156, -0.698, -15.1], [-1.186, -0.735, -15.026], [-1.995, 1.08, -14.541], [-7.945, -1.63, -14.584], [-8.847, -4.304, -14.586], [-2.976, -1.612, -14.535], [-7.002, 1.075, -14.541], [-3.903, 0.083, -13.774], [-2.954, 2.798, -13.812], [-4.734, -2.522, -13.811], [-9.764, -2.597, -13.792], [-5.721, -5.313, -13.88], [-6.282, -3.57, -13.255], [-4.49, 1.798, -13.143], [-3.5, 4.497, -13.076], [-5.416, -0.848, -13.11], [-7.244, -6.282, -13.13], [-8.022, -4.531, -12.944], [-1.23, 0.868, -12.881], [-7.095, -1.818, -12.926], [-2.108, -1.79, -12.804], [-6.23, 0.904, -12.869], [-1.785, 2.538, -12.122], [-2.784, -0.115, -12.099], [-8.543, -2.892, -12.087], [-3.785, -2.87, -12.031], [-7.705, -0.234, -11.86], [-7.87, -2.744, -10.332], [-6.005, -5.402, -10.354], [-1.582, 2.675, -10.304], [-6.384, -0.023, -10.252], [-3.116, 0.0, -10.296], [-4.557, -2.689, -10.304], [-4.719, 2.746, -10.224], [-10.863, -2.688, -9.93], [-6.227, -1.848, -9.804], [-7.698, -4.556, -9.797], [-4.729, 0.89, -9.776], [-3.106, 3.572, -9.622], [-1.566, 0.903, -9.636], [-9.312, -1.764, -9.617], [-3.124, -1.73, -9.562], [-4.672, -4.401, -9.531], [-7.73, -4.511, -7.837], [-6.202, -1.818, -7.829], [-4.689, 0.888, -7.81], [-1.577, 0.91, -7.731], [-3.107, 3.558, -7.714], [-9.289, -1.77, -7.722], [-4.662, -4.455, -7.696], [-3.122, -1.77, -7.711], [-10.87, -2.691, -7.2], [-7.747, -2.715, -7.217], [-6.213, -0.028, -7.195], [-4.67, 2.674, -7.173], [-9.293, -5.368, -7.18], [-3.127, 0.033, -7.158], [-6.209, -5.375, -7.146], [-4.669, -2.665, -7.135], [-7.752, -2.699, -5.292], [-6.209, -0.011, -5.28], [-4.665, 2.681, -5.266], [-6.214, -5.379, -5.257], [-4.666, -2.68, -5.253], [-3.117, 0.013, -5.261], [-9.302, -5.372, -5.271], [0.002, -0.001, -5.273], [-9.312, -1.803, -4.697], [-4.655, -4.484, -4.688], [-3.104, -1.786, -4.685], [-7.761, -4.479, -4.677], [-6.221, -1.794, -4.677], [-4.669, 0.897, -4.678], [-3.104, 3.583, -4.697], [-1.549, 0.9, -4.693], [-9.318, -1.793, -2.781], [-4.659, -4.483, -2.781], [-3.106, -1.793, -2.781], [-7.765, -4.483, -2.781], [-6.212, -1.793, -2.781], [-4.659, 0.897, -2.781], [-3.106, 3.586, -2.781], [-1.553, 0.897, -2.781], [-7.765, -2.69, -2.193], [-6.212, 0.0, -2.193], [-4.659, 2.69, -2.193], [-6.212, -5.38, -2.193], [-4.659, -2.69, -2.193], [-3.106, 0.0, -2.193], [-9.318, -5.38, -2.193], [0.0, 0.0, -2.193], [-7.765, -2.69, -0.294], [-6.212, 0.0, -0.294], [-4.659, 2.69, -0.294], [-6.212, -5.38, -0.294], [-4.659, -2.69, -0.294], [-3.106, 0.0, -0.294], [-9.318, -5.38, -0.294], [0.0, 0.0, -0.294], [-9.318, -1.793, 0.294], [-4.659, -4.483, 0.294], [-3.106, -1.793, 0.294], [-7.765, -4.483, 0.294], [-6.212, -1.793, 0.294], [-4.659, 0.897, 0.294], [-3.106, 3.586, 0.294], [-1.553, 0.897, 0.294], [-9.318, -1.793, 2.193], [-4.659, -4.483, 2.193], [-3.106, -1.793, 2.193], [-7.765, -4.483, 2.193], [-6.212, -1.793, 2.193], [-4.659, 0.897, 2.193], [-3.106, 3.586, 2.193], [-1.553, 0.897, 2.193], [-7.765, -2.69, 2.781], [-6.212, 0.0, 2.781], [-4.659, 2.69, 2.781], [-6.212, -5.38, 2.781], [-4.659, -2.69, 2.781], [-3.106, 0.0, 2.781], [-9.318, -5.38, 2.781], [0.0, 0.0, 2.781], [-7.766, -2.687, 4.685], [-6.212, 0.006, 4.687], [-4.661, 2.692, 4.688], [-6.204, -5.381, 4.683], [-4.658, -2.692, 4.688], [-3.113, -0.006, 4.683], [-9.322, -5.385, 4.686], [0.005, -0.006, 4.681], [-9.32, -1.792, 5.276], [-4.658, -4.482, 5.286], [-3.11, -1.796, 5.281], [-7.761, -4.487, 5.243], [-6.211, -1.788, 5.257], [-4.66, 0.9, 5.274], [-3.109, 3.584, 5.271], [-1.555, 0.882, 5.247], [-7.755, -4.496, 7.133], [-1.544, 0.864, 7.138], [-6.211, -1.779, 7.153], [-4.666, 0.916, 7.182], [-3.105, 3.59, 7.185], [-3.107, -1.8, 7.191], [-9.323, -1.79, 7.192], [-4.668, -4.488, 7.204], [-1.536, 2.653, 7.677], [-7.749, -2.706, 7.717], [-3.111, 0.005, 7.746], [-6.206, 0.001, 7.768], [-4.679, -2.681, 7.763], [-6.231, -5.374, 7.783], [-4.653, 2.705, 7.774], [-7.765, -8.065, 7.777], [-1.547, 2.612, 9.538], [-7.729, -2.747, 9.594], [-3.162, 0.001, 9.633], [-4.726, -2.675, 9.664], [-6.167, 0.009, 9.692], [-6.273, -5.378, 9.717], [-4.595, 2.712, 9.721], [-10.835, -2.728, 9.718], [-9.243, -1.806, 10.161], [-4.667, -4.482, 10.164], [-2.977, 3.562, 10.18], [-3.136, -1.805, 10.19], [-7.873, -4.512, 10.285], [-4.647, 0.951, 10.269], [-1.579, 0.83, 10.293], [-6.264, -1.772, 10.318], [-8.514, -1.837, 12.008], [-9.321, -4.595, 12.038], [-7.522, 0.769, 12.056], [-3.341, -1.969, 12.093], [-2.266, 0.76, 12.175], [-6.03, -5.542, 12.453], [-9.987, -2.943, 12.564], [-3.071, 2.363, 12.607], [-4.873, 1.378, 12.598], [-5.963, -1.222, 12.672], [-3.917, -0.285, 12.643], [-4.923, -2.886, 12.62], [-3.73, 4.017, 13.312], [-7.445, -6.602, 13.346], [-6.523, -3.911, 13.37], [-8.316, -4.869, 13.736], [-6.368, 0.452, 13.723], [-7.391, -2.202, 13.717], [-5.444, 3.037, 13.715], [-1.459, 0.455, 13.836], [-8.122, -0.446, 14.307], [-9.197, -3.22, 14.446], [-2.263, 2.219, 14.509], [-4.045, -3.148, 14.499], [-3.189, -0.644, 14.563], [-3.042, 3.921, 15.156], [-9.761, -1.435, 15.112], [-5.78, -4.15, 15.133], [-4.922, -1.509, 15.012], [-3.863, 1.193, 15.169], [-6.537, -2.43, 15.874], [-5.48, 0.24, 15.671], [-7.62, -5.168, 15.648], [-4.79, 2.964, 15.581], [-0.635, 0.356, 15.636], [-2.293, -0.703, 16.436], [-1.476, 1.953, 16.432], [-6.364, 1.94, 16.367], [-8.262, -3.392, 16.349], [-7.272, -0.668, 16.228], [-4.006, -1.666, 16.805], [-3.22, 0.923, 17.117], [-5.051, -4.529, 17.087], [-9.995, -4.415, 17.174], [-8.839, -1.589, 17.08], [-10.64, -2.63, 17.508], [-6.797, -5.371, 17.572], [-3.912, 2.74, 17.542], [-5.634, -2.698, 17.628], [-4.906, -0.079, 17.573], [-1.378, -0.89, 18.333], [-8.391, -6.458, 18.32], [-5.426, 1.714, 18.261], [-7.409, -3.583, 18.236], [-6.675, -1.106, 18.132], [-8.268, -1.984, 18.991], [-7.195, 0.733, 18.852], [-9.116, -4.642, 18.947], [-3.193, -1.941, 18.905], [-2.299, 0.743, 18.96], [-10.083, -2.94, 19.411], [-5.828, -5.551, 19.338], [-3.15, 2.478, 19.419], [-4.952, -2.925, 19.529], [-4.021, -0.162, 19.32], [-5.69, -1.189, 20.104], [-4.727, 1.481, 20.172], [-6.636, -3.94, 20.176], [-3.842, 4.157, 20.247], [-7.521, -6.579, 20.172]]}}], "notes_on_the_results": {"notes": ["the relaxation of cell 1 stopped before it had settled, so those values aren't a fully relaxed interface's", "at this strain the contact's ideal crystal is unstable, and distorts in the cell as it does in the bulk; the interface energy is rough, since a thin film needn't distort just as that bulk does, and each 0.03 eV an atom between them is worth about 0.4 J/m², or 17% of the interface energy"]}, "run_times": ["structure search with the learned potential PET-MAD, 2 runs (228 to 244 atoms): 1,294 to 1,353 s each on 16 vCPUs (AMD EPYC).", "r²SCAN relaxation in our DFT code (244 atoms): 987 s on 16 vCPUs (AMD EPYC).", "r²SCAN single point in our DFT code (244 atoms): 1,814 s on 16 vCPUs (AMD EPYC).", "relaxation of the strained bulk contact with the learned potential PET-MAD (2 atoms): 15 s on 4 vCPUs (AMD EPYC).", "relaxations of a shaken bulk supercell with the learned potential PET-MAD (80 atoms): 73 s on 16 vCPUs (Intel Xeon).", "r²SCAN relaxation of a bulk supercell of the contact in our DFT code (80 atoms): 203 s on 16 vCPUs (AMD EPYC).", "r²SCAN single point of a bulk supercell of the contact in our DFT code, 2 runs (80 atoms): 87 to 104 s each on 16 vCPUs (AMD EPYC, Intel Xeon).", "r²SCAN single points of the bulk references in our DFT code (2 atoms): 15 s on 16 vCPUs (Intel Xeon)."]}